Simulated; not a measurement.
{"formula": "AlCrTiO6", "space_group": "P4_2nm", "property": "phonon spectrum", "method": {"name": "harmonic phonons by finite displacements in r²SCAN+U", "program": "Our DFT code for the forces and phonopy 4.13 for the interpolation, with our own scripts for the force constants and sums", "known_error": "In our tests of r²SCAN, 11 of 136 crystals with a measured structure had an imaginary mode, and in 7 crystals whose lowest mode was at 20i to 73i cm⁻¹, VASP's lay within 9 cm⁻¹ of it."}, "notes": ["The force constants are from frozen waves at 6 distinct wavevectors, on a superlattice that is at least 8 Å across.", "The electrons are smeared by 0.15 eV, which weakens any anomaly that comes from the Fermi surface.", "The zone's boundary is listed only where a wave doubles the cell.", "r²SCAN can invent an imaginary mode in a magnetic metal: in our test it gave a stable ferromagnet (hcp Co) a large one, in two programs.", "The k-points can move a metal's low modes far: in our tests a denser mesh raised one by half in one metal, and made a large imaginary one real in another.", "The spectrum is that of this magnetic state, and weak moments that the real metal lacks could hide an instability.", "The dispersion's lines are in the reciprocal axes of the conventional cell, and run from Γ up to the wave that doubles the primitive cell. A point with * is interpolated, which is least sure for the lowest branches, and can make a real mode imaginary. On a superlattice under 10 Å across, a low mode with * can be off by half or more, as one was in our test of HfVGe.", "A negative frequency is an imaginary one.", "The remaining notes are on the crystal's structure and ground state.", "r²SCAN+U can choose the wrong magnetic order, or give one to a crystal that really has none."], "caution": "Some of these results are doubtful; see the notes after them.", "structure": {"cell": {"a": 4.441, "c": 8.698}, "sites": [["Al", "2a", 0, 0, 0], ["Cr", "2a", 0, 0, 0.3296], ["Ti", "2a", 0, 0, 0.6598], ["O", "4c", 0.1904, 0.1904, 0.17], ["O", "4c", 0.2004, 0.2004, 0.4987], ["O", "4c", 0.2077, 0.2077, 0.84]], "relaxed_in": "r²SCAN+U (U = 1 eV on Cr and 1.4 eV on Ti)", "starting_structure": "a calculated one from the Alexandria database"}, "values": {"has_imaginary_modes": true, "most_imaginary_frequency_cm-1": -122, "most_imaginary_at": "M", "highest_frequency_cm-1": 821, "optical_frequencies_at_gamma_cm-1": [-121, -121, 158, 173, 173, 195, 206, 206, 223, 247, 277, 309, 309, 322, 322, 328, 356, 356, 367, 381, 395, 395, 409, 420, 420, 435, 440, 440, 454, 466, 466, 478, 478, 481, 482, 526, 526, 527, 530, 560, 560, 572, 572, 603, 634, 638, 638, 707, 715, 773, 812], "frequencies_at_zone_boundary_cm-1": {"M": [-122, -122, 117, 117, 142, 142, 186, 186, 232, 232, 256, 256, 300, 300, 317, 317, 326, 326, 340, 340, 364, 364, 370, 370, 378, 378, 390, 390, 409, 409, 436, 436, 457, 457, 469, 469, 512, 512, 514, 514, 524, 524, 528, 528, 590, 590, 659, 659, 671, 671, 737, 737, 792, 792], "A": [-121, -121, 120, 120, 172, 186, 186, 232, 242, 242, 271, 272, 272, 292, 292, 299, 310, 310, 317, 317, 321, 322, 330, 375, 381, 400, 408, 408, 419, 419, 452, 464, 470, 470, 482, 482, 490, 490, 498, 515, 524, 539, 542, 542, 589, 589, 654, 654, 659, 689, 728, 739, 780, 803], "Z": [-120, -120, 97, 97, 124, 124, 180, 180, 186, 186, 232, 232, 270, 270, 277, 277, 318, 318, 349, 349, 364, 364, 403, 403, 407, 407, 418, 418, 453, 453, 462, 462, 467, 467, 476, 476, 484, 484, 527, 527, 534, 534, 557, 557, 575, 575, 605, 605, 637, 637, 704, 704, 795, 795], "X": [-45, -45, 180, 180, 195, 195, 202, 202, 224, 224, 245, 245, 265, 265, 286, 286, 293, 293, 319, 319, 352, 352, 366, 366, 400, 400, 414, 414, 440, 440, 444, 444, 456, 456, 476, 476, 494, 494, 528, 528, 550, 550, 575, 575, 590, 590, 649, 649, 693, 693, 707, 707, 789, 789], "R": [-20, -20, 178, 178, 202, 202, 215, 215, 220, 220, 253, 253, 263, 263, 274, 274, 313, 313, 319, 319, 345, 345, 363, 363, 377, 377, 404, 404, 427, 427, 444, 444, 464, 464, 495, 495, 500, 500, 533, 533, 543, 543, 570, 570, 598, 598, 648, 648, 676, 676, 718, 718, 788, 788]}, "dispersion_cm-1": {"(ζ, 0, 0)": {"ζ = 0": [-121, -121, 0, 0, 0, 158, 173, 173, 195, 206, 206, 223, 247, 277, 309, 309, 322, 322, 328, 356, 356, 367, 381, 395, 395, 409, 420, 420, 435, 440, 440, 454, 466, 466, 478, 478, 481, 482, 526, 526, 527, 530, 560, 560, 572, 572, 603, 634, 638, 638, 707, 715, 773, 812], "ζ = 1/4*": [-68, 19, 97, 125, 153, 175, 188, 198, 201, 206, 224, 250, 265, 268, 286, 287, 307, 310, 333, 338, 362, 376, 378, 385, 389, 402, 405, 415, 424, 446, 447, 450, 461, 464, 466, 473, 478, 496, 526, 529, 533, 539, 560, 581, 587, 588, 601, 639, 669, 676, 703, 706, 768, 821], "ζ = 1/2": [-45, -45, 180, 180, 195, 195, 202, 202, 224, 224, 245, 245, 265, 265, 286, 286, 293, 293, 319, 319, 352, 352, 366, 366, 400, 400, 414, 414, 440, 440, 444, 444, 456, 456, 476, 476, 494, 494, 528, 528, 550, 550, 575, 575, 590, 590, 649, 649, 693, 693, 707, 707, 789, 789]}, "(ζ, ζ, 0)": {"ζ = 0": [-121, -121, 0, 0, 0, 158, 173, 173, 195, 206, 206, 223, 247, 277, 309, 309, 322, 322, 328, 356, 356, 367, 381, 395, 395, 409, 420, 420, 435, 440, 440, 454, 466, 466, 478, 478, 481, 482, 526, 526, 527, 530, 560, 560, 572, 572, 603, 634, 638, 638, 707, 715, 773, 812], "ζ = 1/4*": [-82, -48, 114, 126, 159, 194, 201, 206, 218, 238, 246, 254, 262, 267, 270, 288, 303, 320, 331, 335, 353, 361, 364, 383, 384, 396, 411, 415, 431, 438, 441, 445, 457, 458, 466, 472, 489, 500, 520, 529, 533, 549, 556, 570, 584, 588, 624, 651, 664, 692, 707, 712, 774, 816], "ζ = 1/2": [-122, -122, 117, 117, 142, 142, 186, 186, 232, 232, 256, 256, 300, 300, 317, 317, 326, 326, 340, 340, 364, 364, 370, 370, 378, 378, 390, 390, 409, 409, 436, 436, 457, 457, 469, 469, 512, 512, 514, 514, 524, 524, 528, 528, 590, 590, 659, 659, 671, 671, 737, 737, 792, 792]}, "(0, 0, ζ)": {"ζ = 0": [-121, -121, 0, 0, 0, 158, 173, 173, 195, 206, 206, 223, 247, 277, 309, 309, 322, 322, 328, 356, 356, 367, 381, 395, 395, 409, 420, 420, 435, 440, 440, 454, 466, 466, 478, 478, 481, 482, 526, 526, 527, 530, 560, 560, 572, 572, 603, 634, 638, 638, 707, 715, 773, 812], "ζ = 1/4*": [-121, -121, 55, 55, 96, 156, 156, 165, 205, 217, 217, 218, 270, 286, 295, 295, 308, 320, 320, 359, 359, 376, 386, 395, 403, 403, 420, 420, 443, 443, 450, 466, 466, 467, 477, 477, 478, 485, 527, 527, 528, 533, 558, 558, 572, 574, 600, 627, 638, 638, 704, 710, 780, 807], "ζ = 1/2": [-120, -120, 97, 97, 124, 124, 180, 180, 186, 186, 232, 232, 270, 270, 277, 277, 318, 318, 349, 349, 364, 364, 403, 403, 407, 407, 418, 418, 453, 453, 462, 462, 467, 467, 476, 476, 484, 484, 527, 527, 534, 534, 557, 557, 575, 575, 605, 605, 637, 637, 704, 704, 795, 795]}}, "density_of_states": {"bin_width_cm-1": 50, "percent_of_modes": [1, 1, 3, 6, 9, 8, 10, 8, 10, 12, 8, 7, 3, 4, 4, 2, 1], "percent_imaginary": 3.0}, "mean_frequency_cm-1": null, "zero_point_energy_meV_per_atom": null, "vibrational_entropy_J_per_K_mol_atoms": null, "isochoric_heat_capacity_J_per_K_mol_atoms": null}, "ground_state": {"method": "r²SCAN+U", "program": "our DFT code", "energy_above_hull_meV_per_atom": 99, "magnetic_order": "ferromagnetic", "kind_of_order_is_decided_in_this_method": false}, "notes_on_the_results": {"notes": ["The imaginary modes weren't calculated again with more k-points, although too few can make one where the bands are steep.", "There are imaginary modes at 6 of the 6 wavevectors that were calculated. The lowest calculated mode is 122i cm⁻¹ at M. It has 54% of its kinetic energy on Ti and 35% on Cr, and moves the atoms mostly perpendicular to c. Ti moves furthest. So the crystal, as calculated, would distort at 0 K, unless zero-point motion prevents it. Heat can make such a structure stable, which harmonic phonons can't show.", "The sums over the modes don't count as values, since they need every mode to be real. With every imaginary mode, which is 3.0% of all, taken as a real one of the same size, the sums over the zone give a mean frequency of 411 cm⁻¹, a zero-point energy of 76.4 meV per atom, and at 298 K an entropy of 15.4 and a heat capacity of 17.9 J/(K·mol of atoms). The lowest gap in the spectrum runs from 739 to 766 cm⁻¹.", "It's calculated as a metal, without LO–TO splitting, so if the real crystal has a gap, the top of each band of modes may be too low.", "The forces are those of its calculated ferromagnetic order at 0 K.", "The remaining notes are on the crystal's structure and ground state.", "The magnetic order is undecided, since the lowest states are too close to rank with confidence.", "The crystal comes out as a metal with its U, which suits insulators: a U favours moments, and an order of charges or orbitals that would open a gap can be missed."]}, "run_times": {"this_property": ["Our DFT code, r²SCAN+U single point, 74 runs (spin-polarised): from 22 s (18 atoms, 288 k-points) to 4.7 min (36 atoms, 144 k-points) on 16 vCPUs, summing to 2.4 h.", "phonopy, phonon spectrum and thermal properties from given force constants (18 atoms): 1 s on 4 vCPUs (AMD EPYC).", "phonopy, phonon density of states from given force constants (18 atoms): 1 s on 4 vCPUs (AMD EPYC).", "phonopy, phonon dispersion from given force constants (18 atoms): 1 s on 4 vCPUs (AMD EPYC).", "Together these used 39 vCPU-hours."]}}